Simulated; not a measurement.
{"formula": "Ca4ZrNb3N8", "space_group": "R-3m", "property": "optical response and colour of a metal", "method": {"name": "r²SCAN", "program": "dft", "known_error": "In our tests on 21 metals, its reflectance near 633 nm missed the measured one by 4 percentage points in the median, but by 19 to 28 in copper, TiN and AuAl₂, and in an earlier test by 38 in VN."}, "notes": ["The spectrum is that of independent particles, without local fields or spin–orbit coupling. The free electrons' damping isn't calculated, but taken as 0.1 eV. The transitions between bands are smeared by 0.1 eV, and their lifetimes, which would smooth peaks and dips, are left out.", "A reflectance is a flat surface's at normal incidence, and the colour is that of its mirror reflection in daylight. They and ε are means over polarisations. The film is free-standing and has that mean ε, and the sunlight is AM1.5G. The sphere is far smaller than the wavelength, and a value for a range is a mean over photon energy. The dip is the lowest clear local minimum from 390 to 750 nm, and its place is only rough.", "The lowest plasmon is taken as the first energy at which ε₁ rises through zero with an ε₂ under 2, or under 5 if that zero is sharp. The strongest peak of energy loss can lie far higher."], "values": {"unscreened_plasma_energy_of_free_electrons_eV": 4.27, "least_unscreened_plasma_energy_over_polarisations_eV": 3.41, "polarisation_of_plasmon_and_onset": "across c", "lowest_plasmon_eV": 1.62, "interband_onset_eV": null, "width_of_clear_window_above_plasmon_eV": 0.0, "reflectance_percent": {"450 nm": 31, "550 nm": 26, "633 nm": 15, "650 nm": 13}, "permittivity_at_633_nm": {"ε1": 5.0, "ε2": 1.0}, "dip_in_reflectance": {"wavelength_nm": 710, "reflectance_percent": 9}, "interband_ε2": {"0.5 eV": 13, "0.75 eV": 3.7, "1 eV": 1.7, "1.25 eV": 1.1, "1.5 eV": 0.82, "2 eV": 0.83, "3 eV": 7.9, "5 eV": 4.1}, "colour_CIELAB": {"L*": 57, "a*": -11, "b*": -9, "C*": 14}, "sunlight_absorbed_by_an_opaque_piece_percent": 57, "daylight_through_a_10_nm_film_percent": 67, "width_of_hyperbolic_range_eV": 0.13, "absorption_of_a_small_sphere_in_water_um2_per_um3": {"400 to 700 nm": 9.2, "700 to 1350 nm": 22}, "mean_interband_ε2_from_800_to_2500_nm": 3.0}, "structure": {"cell": {"a": 6.413, "c": 16.663}, "sites": [["Ca", "3a", 0, 0, 0], ["Ca", "9e", 0.5, 0, 0], ["Zr", "3b", 0, 0, 0.5], ["Nb", "9d", 0.5, 0, 0.5], ["N", "6c", 0, 0, 0.2382], ["N", "18h", 0.1633, 0.8367, 0.0953]], "relaxed_in": "r²SCAN", "starting_structure": "a calculated one from the Alexandria database"}, "ground_state": {"method": "r²SCAN", "program": "dft", "energy_above_hull_meV_per_atom": 22, "magnetic_order": "none"}, "notes_on_the_results": {"notes": ["The free electrons' plasma energy is 4.27 eV (4.6 across c and 3.4 along c). The plasmon is given for light polarised across c, where the crystal conducts best. With the transitions between bands, the lowest plasmon lies at 1.62 eV, where that polarisation's ε₁ rises through zero and ε₂, with the free electrons' part, is 1.6. By axis, the lowest plasmons are: 1.62 eV across c and 1.33 eV along c.", "Up to 8 eV, the mean ε₂ of the transitions between bands has a local peak of 7.9 at 3.0 eV. For light polarised across c, the ε₂ of the transitions between bands is already over 1 at 0.3 eV, the lowest energy that is looked at, so no onset is given. It is over 1 at the plasmon, so no clear window, in which it would stay under 1, opens there.", "At 633 nm, depending on the polarisation, it reflects 13% across c and 19% along c, a contrast of 6 points.", "Between 0.5 and 5 eV, a small sphere of it in water absorbs with its most prominent peak at 1.42 eV, where its cross-section for each volume is 52 μm² per μm³ and ε is −3.3 + 2.0i for the polarisation that absorbs most. The sphere's plasmon needs ε₁ near −3.5 and a small ε₂.", "From 1.37 eV to 1.50 eV the crystal is hyperbolic: ε₁ is negative for one polarisation and positive for another, and in both larger in size than ε₂. The loss matters least at 1.40 eV, where ε is −3.7 + 2.0i across c and 1.1 + 0.57i along c. Its lower end is set by the positive ε₁, and just beyond it ε is 0.51 + 0.64i along c. Its upper end is set by the negative ε₁, and just beyond it ε is −1.7 + 1.8i across c."]}, "run_times": {"this_property": ["r²SCAN single point with independent-particle optics (16 atoms, 7×7×7 k-mesh, 171 bands, k·p interpolation between the k-points): 2.9 min on 4 vCPUs (AMD EPYC)."]}}